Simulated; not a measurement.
{"formula": "CuAlTeSe", "space_group": "Cc", "property": "point defect", "of": {"defect": "Al vacancy"}, "method": {"name": "HSE06 supercell at one k-point, with the atoms held where r²SCAN left them after a search in PBEsol, and corrected for its size", "program": "VASP 6.6.1, with our DFT code for the band gap and the permittivities, and pydefect 0.10.1 for the correction"}, "notes": ["Charges from +3 to −3 were calculated, in a supercell of 48 atoms whose images lie 10.8 Å apart. There, at one mean-value k-point, away from Γ, VASP relaxed 42 defect structures with PBEsol, and then, with r²SCAN, the best at each charge that the defect held. A relaxation stops, often at its first step in the second functional, once it is predicted to gain under 4 meV more in the first or 8 meV in the second, and that gain is counted. One that runs out of steps may have up to 50 meV left. The size correction (after Kumagai and Oba) uses a static permittivity of 9.6 to 9.9 by axis.", "At a charge of −1 or above, the vacancy's holes can bond the anions around it in many ways. So further starting structures brought those anions together, or moved one towards the empty site. The most promising new structures, if any, were also relaxed in r²SCAN, and count where it finds them clearly lower. A still lower one isn't ruled out.", "The remaining notes are on the crystal's structure and ground state.", "r²SCAN puts Cu's and Ag's filled d levels too high, so such a compound's gap is typically 0.6 to 1.1 eV too narrow, and can close."], "caution": "Some of these results are doubtful; see the notes after them.", "structure": {"cell": {"a": 8.228, "b": 8.225, "c": 7.037, "beta": 124.99}, "sites": [["Cu", "4a", 0, 0.1375, 0], ["Al", "4a", 0.0245, 0.3869, 0.499], ["Te", "4a", 0.1355, 0.1218, 0.7498], ["Se", "4a", 0.1385, 0.3758, 0.2491]], "relaxed_in": "r²SCAN", "starting_structure": "a calculated one from the Open Quantum Materials Database"}, "values": {"host_band_gap_eV": 2.16, "stable_charges": [0, -1, -2, -3], "further_charges_may_be_stable": true, "transition_levels": [{"charges": "0/-1", "above_valence_band_eV": null, "below_conduction_band_eV": null}, {"charges": "-1/-2", "above_valence_band_eV": 0.64, "below_conduction_band_eV": 1.52}, {"charges": "-2/-3", "above_valence_band_eV": 1.34, "below_conduction_band_eV": 0.83}]}, "ground_state": {"method": "r²SCAN", "program": "our DFT code", "energy_above_hull_meV_per_atom": 16, "magnetic_order": "none"}, "notes_on_the_results": {"notes": ["VASP then ran HSE06 on seven of the defect's structures and on the perfect cell, with the atoms held. Those are the states that were stable in r²SCAN or might become so, and the hybrid hasn't tested any other charge. The valence-band top is the perfect cell's highest level, moved by r²SCAN's step from its k-point to the true top, and the gap of 2.2 eV is HSE06's by our DFT code. These values leave out spin–orbit coupling, which narrows the ground state's gap by 0.05 eV.", "A carrier is widely spread in the hybrid. In so small a cell its exchange with itself and the size correction then make its level too deep, so that isn't settled. In our tests such acceptors came out 0.15 to 0.35 eV deeper than measured.", "As the Fermi level rises through the gap, the defect's charge goes from 0 to −1, then −2, then −3. (0/−1) isn't settled, and came out 0.36 eV above the valence-band top and 1.80 eV below the conduction-band bottom. (−1/−2) lies 0.64 eV above the valence-band top and 1.52 eV below the conduction-band bottom. (−2/−3) lies 1.34 eV above the valence-band top and 0.83 eV below the conduction-band bottom. No positive state was found to be stable in the gap (though the crossing (+1/0) lies only 0.06 eV inside the valence band).", "Counting from the valence-band top, the study from r²SCAN's energies, in the same gap, has (0/−1) shallow, about 0.068 eV from the valence-band top by a hydrogen-like model; (−1/−2) at 1.04 eV; (−2/−3) at 1.59 eV. Not all of that study's levels are settled.", "At a charge of −3, its 2 nearest Se (at first 2.43 Å away) move about 0.05 Å inwards, and its 2 nearest Te (at first 2.62 Å away) move about 0.15 Å inwards. At a charge of −2, with one unpaired electron and 31% of the atoms' spin on one Te, its 2 nearest Se (at first 2.43 Å away) move about 0.05 Å inwards, and its 2 nearest Te (at first 2.62 Å away) move about 0.15 Å inwards. At a charge of −1, its 2 nearest Se (at first 2.43 Å away) move about 0.05 Å inwards, and its 2 nearest Te (at first 2.62 Å away) move about 0.15 Å inwards. At a charge of 0, with one unpaired electron, its 2 nearest Se (at first 2.43 Å away) move about 0.1 Å inwards, and its 2 nearest Te (at first 2.62 Å away) move about 0.2 Å inwards.", "At a charge of +1, HSE06 leaves a force of 0.7 eV/Å, net of any in the perfect cell, on an atom of a localised state that misses being stable by 0.06 eV, so that state might gain up to some tenths of an eV by relaxing. At a charge of 0 a carrier has a wide orbital, which in so small a cell gains up to 0.11 eV too much by exchange with itself, so it may be bound that much less.", "These further numbers aren't settled. Another state at a charge of 0 isn't counted, since a carrier has a wide orbital, which in so small a cell gains too much by exchange with itself. If it is counted, then by HSE06's own states, at +2, +1, 0, −1, −2 and −3, (0/−1) lies 0.36 eV above the valence-band top. The energy of a hole in a wide orbital depends on the cell. At its one k-point, the perfect crystal's highest filled level lies 0.23 eV below the valence-band top, and the hole gains up to 0.11 eV by exchange with itself.", "The study in r²SCAN has these doubts, which the hybrid hasn't tested. With the Fermi level at the conduction-band bottom, Cu on Al's site and a distant vacancy of Cu together cost 1.4 eV less, so there this vacancy may turn into such a pair."], "on_the_method": {"known_error": "This sort of defect wasn't checked systematically, but donors' levels deeper than 0.1 eV were 0.3 eV from measured ones on average, and anion vacancies' 0.5 eV."}}, "run_times": {"this_property": ["Our DFT code, r²SCAN single point (8 atoms, 60 k-points): 10 s on 4 vCPUs (Intel Xeon).", "Our DFT code, HSE06 single point with band energies (8 atoms, 60 k-points, bands at 3 k-points): 89 s on 16 vCPUs (Intel Xeon).", "Our DFT code, r²SCAN single point with band energies (8 atoms, 100 k-points, bands at 4 k-points): 20 s on 4 vCPUs (Intel Xeon).", "Our DFT code, r²SCAN DFPT Γ-point phonons, permittivity and Born charges with their ground state (8 atoms, 75 k-points, 320-point k-mesh for the density and further k-points of its own for the field's response): 83 s on 16 vCPUs (AMD EPYC).", "pydefect, finite-size charge corrections, 53 runs: 2 to 4 s each on 4 vCPUs, summing to 2.1 min.", "Its runs, timed or not, include those on the perfect crystal, and the semilocal search for the defect's structures."]}}